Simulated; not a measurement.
{"property": "adsorption energy", "adsorbate": "Mo(CO)6", "adsorbate_name": "hexacarbonylmolybdenum", "adsorbate_formula": "C6MoO6", "surface": "θ-TaN(0001), with a full layer of NH in the places of the next N", "series": ["Adsorption of compounds of Mo on θ-TaN(0001), with a full layer of NH in the places of the next N, changing the ligands", "Adsorption of Mo(CO)6 on NHx-ended nitrides, changing the nitride"], "definition": "The energy of the slab with one adsorbate, less those of the relaxed clean slab and the free adsorbate, so that a negative one means binding. It has no zero-point, thermal or spin–orbit term.", "method": "Plane-wave PAW DFT, with a dipole correction and Gaussian smearing of 0.2 eV, extrapolated to none. r²SCAN+rVV10 relaxed the slabs at a cutoff of 570 eV with a shifted 2×2 mesh, and their energies are single points with a shifted 3×3 mesh. rev-vdW-DF2 and vdW-DF2 each relaxed the lowest structure and its references again, with no search of its own (so a looser form may be lower in it) and with the slab scaled to its own lattice, at 510 eV (570 for vdW-DF2). The free adsorbate is in a box, at Γ with 0.01 eV of smearing, relaxed from a conformer that the learned potential OrbMol chose. The DFT code's cutoffs are the middle of a smooth edge, and its single points have its search for lower electronic states. The slab's runs have no spin, and that with the adsorbate was tested for a magnetic state.", "slab": "The slab was cut from the bulk crystal, with 7 atomic layers, and Ta outermost on both sides. The lowest 3 are held at the bulk's places. Its cell has 48 Ta, 48 N and 12 H, and one adsorbate on one side, which is 1.12 per nm².", "search": "The learned potential PET-MAD with D3 and another learned potential proposed poses from 240 starts and 64 further moves. DFT took a few steps in 10 trials, and went on to relax 4. The search was for the whole molecule, and didn't look for its reactions, whose products may lie much lower. Starts were put in contact, so a barrier may lie between the gas and a structure here.", "known_errors": "This sort of face wasn't checked against measurements. On others r²SCAN+rVV10 mostly bound small adsorbates too strongly, with mean errors of 23% for atoms, radicals and CO on bare metals, 31% for other molecules there and 41% on bare conducting compounds. Against the RPA on its own structures, on Cu, Ru, Mo and TiN, r²SCAN+rVV10 bound molecules more strongly by 0.42 eV on average (44%, in 38 cases), and atoms and radicals by 0.45 eV (12%, in 17). rev-vdW-DF2 did so by 21% and 13%. In 70 random cases, two searches that were at least as thorough as this one differed by over 0.05 eV in five (by up to 1.2 eV, or about 50%), and in a sixth only one of them found a minimum with the molecule whole. So a lower structure is missed in a few per cent or more. In 25 cases, 1.3 to 2 times the area moved the energy by 0.02 eV on average (1%), and 0.19 at most. On ten metallic faces two more held layers moved CO's and O's energies by 0.06 eV on average (2%), and by 0.13 at most.", "notes": ["θ-TaN has the structure of WC, and isn't the usual hexagonal phase, ε. Barrier films are mostly cubic or amorphous. The full, ordered layer is an idealised ending."], "adsorption_energy_eV": {"r²SCAN+rVV10": -0.46, "rev-vdW-DF2": -0.36, "vdW-DF2": -0.42}, "agreement": "The 3 functionals agree on the sign. They span 0.10 eV, or 22% of r²SCAN+rVV10's value.", "in_r²SCAN+rVV10": {"geometry": {"about": "A bond here is a distance within 0.4 Å of the sum of two covalent radii, or 0.3 Å with H.", "binding": "No atom of it is within bonding distance of the surface, and it has no ordinary hydrogen bond.", "pair_that_comes_nearest_to_a_bond_ang": {"adsorbate O to surface H": 2.42}, "height_of_its_lowest_O_over_the_outermost_N_ang": 2.96, "largest_move_in_the_slab_but_for_H_ang": {"N": 0.01}, "shortest_distance_to_its_periodic_images_ang": 5.99}, "parts_of_the_energy_eV": {"straining_the_slab": 0.0, "straining_the_adsorbate": 0.02, "between_its_periodic_images_without_the_slab": -0.02, "joining_the_two_in_those_shapes": -0.46}, "rVV10's_term_within_the_whole_eV": -0.4, "bader_charges_e": {"net_on_the_adsorbate's_atoms": -0.06}, "dipole_of_the_free_adsorbate_debye": 0.0, "work_function_clean_and_covered_eV": [2.97, 3.15], "structure": {"about": "In Å, from the slab's nearest atom, with z along the outward normal.", "cell_ang": [[10.15, 0.0, 0.0], [-5.075, 8.79, 0.0], [0.0, 0.0, 32.0]], "adsorbate": ["Mo 2.51 1.55 3.65", "C 3.33 0.11 4.86", "O 3.79 -0.69 5.54", "C 0.84 1.57 4.84", "O -0.09 1.58 5.51", "C 1.65 0.06 2.53", "O 1.16 -0.81 1.97", "C 3.35 3.00 4.84", "O 3.81 3.80 5.50", "C 4.23 1.53 2.53", "O 5.23 1.52 1.97", "C 1.66 3.04 2.51", "O 1.17 3.90 1.95"], "nearest_atoms_of_the_slab": ["H 0.00 0.00 0.00", "H 5.12 2.96 0.00", "H 2.56 4.44 0.00", "H 0.00 2.96 0.00", "H 5.12 0.01 0.00", "H 2.55 -1.47 0.00", "H 0.03 5.87 0.00", "H 2.56 1.48 0.02", "H 0.03 -2.90 0.00", "H 7.62 1.48 0.00", "N 0.02 0.01 -1.01", "N 5.10 2.95 -1.01", "N 2.56 4.41 -1.01", "N 0.02 2.94 -1.01", "N 5.10 0.01 -1.01", "N 2.56 -1.46 -1.01", "N 0.02 5.87 -1.01", "N 0.02 -2.92 -1.01", "N 7.63 1.48 -1.01"]}}, "as_the_other_functionals_relaxed_it": {"rev-vdW-DF2": {"lattice_longer_by_percent": 0.3, "distance_from_its_O_to_H_ang": 2.49}, "vdW-DF2": {"lattice_longer_by_percent": 2.7, "distance_from_its_O_to_H_ang": 2.5}}, "orbital_levels_from_the_vacuum_eV": {"about": "An empty level within 1.2 eV of the vacuum is left out.", "r²SCAN+rVV10": {"free_adsorbate": {"highest_filled": -6.56, "lowest_empty": -2.65}}}, "runs_below": "They are those on the slab with its adsorbate, and any that ran out of memory. The references' had like inputs, and are left out with their warnings. The first steps were stopped after six on purpose, which the DFT code can call a failure.", "run_times": ["relaxations with a learned potential, and not DFT (121 atoms): 66 s on one shared H100.", "search for poses with the learned potential PET-MAD-S 1.6.0 and D3 (121 atoms): 1,280 s on 16 vCPUs (Intel Xeon).", "r²SCAN+rVV10 first steps from several poses in the DFT code, 3 runs (121 atoms): 1,160 to 2,041 s each on 8 vCPUs (Intel Xeon).", "r²SCAN+rVV10 relaxation, 4 runs (121 atoms): 162 to 1,532 s each on 8 vCPUs (Intel Xeon).", "r²SCAN+rVV10 single point (121 atoms): 14,158 s on 16 vCPUs (Intel Xeon).", "r²SCAN+rVV10 single point, 3 runs (121 atoms): 1,723 to 1,918 s each on 8 vCPUs (Intel Xeon).", "run in the DFT code that needed more memory: 1,282 s on 8 vCPUs (AMD EPYC).", "rev-vdW-DF2 relaxation (121 atoms): 544 s on 8 vCPUs (AMD EPYC).", "rev-vdW-DF2 single point (121 atoms): 219 s on 8 vCPUs (AMD EPYC).", "vdW-DF2 relaxation (121 atoms): 786 s on 8 vCPUs (AMD EPYC).", "vdW-DF2 single point (121 atoms): 253 s on 8 vCPUs (AMD EPYC)."]}